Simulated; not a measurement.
{"formula": "LaFe4Sb12", "space_group": "Im-3", "property": "altermagnetism and spin splitting", "method": {"name": "r²SCAN", "program": "dft", "known_error": "Its classing of a given order agreed with a second analysis for all 137 antiferromagnets in our tests, so it is as sure as the calculated order and structure."}, "notes": ["In the calculated order, spins are opposed in all of the Fe–Fe pairs at 4.59 Å and in none at 6.49 Å. The real crystal's pattern can be another.", "The values leave out spin–orbit coupling.", "The remaining notes are on the crystal's structure and ground state.", "r²SCAN puts the magnetic metals Cr, Fe and Co too low in energy beside many of their compounds, so one that has been made can seem unstable, most of all where that element is among its competing phases.", "r²SCAN can give a metal moments that are too large, or that the real one lacks, and can choose the wrong order."], "values": {"is_altermagnet": false, "largest_spin_moment_within_a_sphere_μB": 1.13, "best_other_order_less_best_altermagnet_meV_per_magnetic_atom": -15}, "structure": {"cell": {"a": 9.173}, "sites": [["La", "2a", 0, 0, 0], ["Fe", "8c", 0.25, 0.25, 0.25], ["Sb", "24g", 0, 0.1614, 0.3364]], "relaxed_in": "r²SCAN", "starting_structure": "a calculated one from the Materials Project"}, "ground_state": {"method": "r²SCAN", "program": "dft", "energy_above_hull_meV_per_atom": 46, "magnetic_order": "antiferromagnetic"}, "notes_on_the_results": {"notes": ["It isn't an altermagnet, since a translation takes one spin's atoms to the other's, which makes the two spins' bands the same at every k-point. Of the orders that were searched, the best altermagnet lies 15 meV per Fe higher. That compares the best order of each sort on the structure and k-points of the search's rougher runs, and so leaves out what each gains by relaxing."]}}